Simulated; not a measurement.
{"what": "Modifying a surface, as before an etch: O replaced by 2 F, on a rearranged form of fluorinated hexagonal La₂O₃(0001), with F", "coverage": "1 exchange in the cell, which is 0.8 per nm², or 1/9 for each (1×1) cell of the unreconstructed face", "series": "The coverage changes, through 1, 2, 3, 4 and 6 in the cell.", "method": "Plane-wave PAW DFT in our DFT code, with a smooth cutoff centred on 570 eV, a Γ-centred 2×2 mesh, a dipole correction, and Gaussian smearing of 0.02 eV, extrapolated to zero. Slabs and gases were relaxed in r²SCAN+rVV10. RPBE, rev-vdW-DF2 and HSE06 are single points on the r²SCAN+rVV10 structures and lattice, and of those only rev-vdW-DF2 has dispersion. The cell keeps the untreated lattice, so a modified layer can be strained. Energies have no zero-point, thermal or spin–orbit terms, and none is a barrier. Each slab's energy had a search for lower electronic states, spin-polarised ones included (a lighter one in HSE06). Each gas is the lowest of a few shapes, in each functional's own lowest spin, which needn't be the measured ground state.", "starting_surface": "La₃₆F₁₈O₄₅, over 120.3 Å². The slab was cut from the bulk crystal, with 2 layers of five planes, of which the lowest is held. Some of the top layer's O were each exchanged for two F, at places that were sought with the learned potential PET-MAD and ranked in r²SCAN+rVV10. That layer is an oxyfluoride, with about a quarter of the F below the surface. Its back is bare and relaxed. The ending has many forms. This is the lowest that a search found in this cell, and an adsorbate may bring about a lower one. All that, and any count in its name, describes the surface as it was first made. A further search with nothing added, on learned potentials and then in DFT, found a rearranged form, which is the start here. Its energy against the first, in eV a cell, is -5.70 in r²SCAN+rVV10, -5.58 in RPBE and -5.46 in rev-vdW-DF2. Back bonds broken: 10 La–O and 21 La–F. New ones: 32 La–F and 12 La–O. Atoms other than H, N, O, S and halogens that lie over 1.2 Å from the first places that they best match: 9 La (up to 2.3 Å). A real surface needn't have this form.", "search": "Basin hopping with short anneals, on the learned potentials PET-MAD-XS and PET-MAD-S (1.6), which have no spin, tried 5,845 structures, with the added atoms on the surface, in its bonds and beneath it. The lowest from a search that began on the surface as it was first made was a start and a candidate too. The surface's own atoms could move, but none was added or lost beyond the exchange, which fixes only the net composition. A structure didn't count if a molecule had come off, if two like added atoms had bonded, if one lay among the held atoms, or if it stood over 6 Å above the starting top. DFT calculated 16 of them and relaxed 15, with PET-MAD-S choosing the optimiser's steps. The lowest in this cell needn't be the real surface's form, nor one that it can reach.", "known_errors": "This surface's values haven't been checked against measurements. On elemental metals, r²SCAN+rVV10 overbound 14 measured adatoms by a mean 12% of their bonds (0.41 eV), and RPBE erred by 5%. Against nine measured enthalpies of reactions among main-group gases, the bare electronic energies were off by a mean 2% (0.16 eV) in r²SCAN+rVV10, 8% in RPBE, 5% in rev-vdW-DF2 and 2% in HSE06. Against four of tungsten's fluorides, which also lack spin–orbit coupling, r²SCAN+rVV10 overbound by a mean 7% (0.9 eV). Removal energies haven't been checked against measurements, and aren't etch rates. They can jump by several eV between coverages, with how well the hole heals. Of about 1,600 whose remaining atoms another calculation also reached, a fifth were over 10% lower with the rest in its lowest known form. RPBE's removal energies can be far below the others'. In one test each on Si, TiN and HfO₂, relaxing the slabs in RPBE at its own volume raised them by 1, 5 and 19% (up to 0.65 eV), which closed under a fifth of that difference. A second search, twice as hard and from another seed, ended over 0.05 eV a cell above or below the first in 3 of 78 plain overlayers, and in 33 of 76 rebuilt layers. Those 33 differed by a median 3% of the mean reaction energy (0.04 eV), and four by over 10%. On the same structures and one k-point, VASP differed from our DFT code by a mean 0.7% in both 173 reaction energies (0.01 eV) and 100 removal energies (0.03 eV). Lower structures can still have been missed. A rebuilt layer's shift of levels depends on the structure that its search ended in, which all the methods share. In 76 such layers a second search moved it by a mean 22% (0.24 eV) in r²SCAN+rVV10, and by up to 2 eV, with a change of sign. It moved 78 plain overlayers' shifts by a mean 4%, and seven of those by 0.05 to 0.5 eV.", "lowest_structure_in_r²SCAN+rVV10": "Back bonds broken in the cell, besides those of the atoms that were exchanged: 0. Added atoms that lie beneath a neighbour: 2.", "reaction_energies_eV (negative is downhill)": [{"reaction": "O(surface) + 2 HF(g) → 2 F(surface) + H₂O(g)", "mean_from_the_starting_surface": {"r²SCAN+rVV10": -1.95, "RPBE": -1.08, "rev-vdW-DF2": -1.62, "HSE06": -1.55}, "methods_on_its_sign": "they agree"}, {"reaction": "O(surface) + F₂(g) → 2 F(surface) + 1/2 O₂(g)", "mean_from_the_starting_surface": {"r²SCAN+rVV10": -5.09, "RPBE": -4.12, "rev-vdW-DF2": -4.61, "HSE06": -4.74}, "methods_on_its_sign": "they agree"}], "taking_off_an_atom": {"about": "The energy to take one atom of the surface into the gas, alone or with ligands from within 5 Å. PET-MAD-S ranked up to 12 unlike atoms that have enough within that reach, mostly with only their own and the nearest others, and DFT relaxed what the easiest of those left behind. That had no further search, so each value is an upper bound on its reaction's energy in this cell. A lone atom was taken from a modified site. Bonds and moves are net changes, since a like atom can drop into the hole. Only these products were tried.", "from_this_surface": [{"leaves_as": "LaF₃(g)", "its_unpaired_electrons_in_r²SCAN+rVV10": 0, "energy_eV": {"r²SCAN+rVV10": 6.68, "RPBE": 3.51, "rev-vdW-DF2": 5.78, "HSE06": 5.22}, "methods_on_the_sign": "they agree", "bonds_cut": {"La–F": 10, "La–O": 2}, "its_ligands": "It had 3 of its 3 ligands already.", "atoms_tried": 6, "largest_move_of_the_rest_Å": 0.56}]}, "the_modified_layer": {"about": "All in r²SCAN+rVV10, as means over each group. For the surface's own atoms, two numbers are the values before and after the modification. Bonds are judged by distance. A back bond joins two of the starting surface's atoms, other than H and terminal groups, and counts as broken once it's 25% longer or another atom has gone into it. ICOHP (more negative for a stronger covalent bond, and not a bond energy) and the bond order ICOBI come from our DFT code's own, still provisional projection, and compare only between bonds of the same elements. Bader's charges are left out where their basins are in doubt. Löwdin's depend on the projection, and show only trends.", "added_atoms": [{"atoms": "1 F, bonded to 4 La, with at least one of those over 0.6 Å above it", "height_over_those_Å": 0.14, "Bader_charge_e": -0.81, "Löwdin_charge_e": -0.43, "F–La": {"length_Å": 2.56, "range_Å": [2.37, 2.81], "ICOHP_eV": -2.21, "ICOBI": 0.24}}, {"atoms": "1 F, bonded to 3 La, with at least one of those over 0.6 Å above it", "height_over_those_Å": -1.28, "Bader_charge_e": -0.81, "Löwdin_charge_e": -0.47, "F–La": {"length_Å": 2.563, "range_Å": [2.54, 2.61], "ICOHP_eV": -2.0, "ICOBI": 0.23}}], "lowest_and_highest_added_atom_over_the_starting_top_Å": [-2.45, -1.87], "mean_distance_to_the_nearest_like_added_atom_Å": {"F": 2.44}, "the_surface's_atoms": [{"atoms": "3 La, bonded to 1 F of the added atoms", "rise_Å": -0.01, "Bader_charge_e": [2.2, 2.22], "change_of_Löwdin_charge_e": 0.02, "back_bonds_an_atom": {"before": 7.3, "kept": 6.7, "lost_in_the_exchange": 0.7}, "kept_back_bonds": {"to": "F, O", "length_Å": [2.45, 2.45], "ICOHP_eV": [-3.12, -3.14], "ICOBI": [0.402, 0.405]}}, {"atoms": "2 La, bonded to 2 F of the added atoms", "rise_Å": -0.03, "Bader_charge_e": [2.22, 2.26], "change_of_Löwdin_charge_e": 0.05, "back_bonds_an_atom": {"before": 7.0, "kept": 6.0, "lost_in_the_exchange": 1.0}, "kept_back_bonds": {"to": "F, O", "length_Å": [2.463, 2.453], "ICOHP_eV": [-3.03, -3.12], "ICOBI": [0.388, 0.4]}}], "broken_back_bonds_in_the_cell": 0}, "levels_eV": {"about": "The edges are the highest filled and lowest empty levels on the mesh, from the vacuum over the top face. The whole slab's are often states of its untreated back, so the upper half's take only levels with a third or more of their weight above about the starting slab's middle, and can jump by 1 eV or more as a level crosses that share. They are a thin slab's, which may be surface states, and aren't the bulk's ionisation energy or electron affinity.", "edges": {"r²SCAN+rVV10": {"before": {"whole_slab": [-5.61, -1.07], "upper_half": [-6.32, -1.07]}, "after": {"whole_slab": [-5.61, -1.09], "upper_half": [-6.33, -1.09]}}, "HSE06": {"before": {"whole_slab": [-6.22, -0.87], "upper_half": [-7.08, -0.87]}, "after": {"whole_slab": [-6.21, -0.9], "upper_half": [-7.01, -0.9]}}}, "rise_of_the_vacuum_level_over_the_held_atoms'_potential": {"r²SCAN+rVV10": 0.01, "RPBE": 0.02, "rev-vdW-DF2": 0.02, "HSE06": 0.0}}, "other_structures": {"others_that_r²SCAN+rVV10_relaxed_to_within_0.01_to_0.2_eV_a_cell": 5, "some_with_other_sites_or_bonds (which needn't be the next lowest)": [{"r²SCAN+rVV10_energy_above_this_one_eV_a_cell": 0.18, "added_atoms": "2 F bonded to 4 La, with at least one of those over 0.6 Å above it. Broken bonds of the surface's own: 4. New ones: 5."}]}, "structure": {"about": "Relaxed in r²SCAN+rVV10, in Cartesian Å, and without its 45 deepest atoms.", "cell": [[11.786, 0.0, 0.0], [-5.893, 10.207, 0.0], [0.0, 0.0, 31.0]], "added": ["F 8.01 2.36 11.44", "F 5.96 1.17 10.86"], "others": ["F -0.02 4.53 13.45", "F 5.94 1.16 13.44", "F 3.96 4.53 13.34", "F 1.97 7.97 13.34", "F 5.90 7.94 13.32", "F -2.00 7.96 13.32", "F 1.96 1.09 13.32", "F 7.83 4.45 13.25", "F 9.73 1.16 13.25", "La -1.85 3.47 12.27", "La 1.94 3.41 12.24", "La 0.00 6.78 12.24", "La 3.93 6.80 12.19", "La 7.84 6.81 12.18", "La 5.89 10.19 12.18", "La 5.79 3.36 12.15", "La 1.88 10.14 12.15", "La 3.98 0.03 12.13", "O 1.96 5.67 11.51", "O 3.79 2.35 11.51", "O 0.00 8.91 11.51", "O -1.96 5.66 11.51", "O -0.01 2.28 11.51", "O 5.87 5.65 11.48", "O 3.90 9.06 11.48", "O -3.94 9.07 11.45", "F 9.79 3.39 9.82", "F 0.00 6.78 9.78", "F 1.94 3.41 9.78", "F 11.77 0.01 9.78", "F 7.86 6.79 9.78", "F 3.92 6.80 9.77", "F 2.04 10.20 9.75", "F 5.92 3.47 9.75", "F -2.01 10.18 9.74", "La 0.00 9.08 8.72", "La 3.94 2.26 8.72", "La 1.96 5.67 8.70", "La -0.01 2.27 8.70", "La -1.96 5.66 8.70", "La -3.93 9.07 8.70", "La 3.93 9.07 8.69", "La 5.89 5.68 8.69", "La 7.83 2.25 8.65", "O 1.96 1.14 8.04", "O -1.96 7.93 8.04", "O 1.95 7.94 8.04", "O 3.92 4.53 8.04", "O -0.01 4.53 8.03", "O 5.89 7.94 8.03", "O 9.81 1.14 8.02", "O 7.86 4.53 8.02", "O 5.89 1.13 7.97"]}, "run_times": ["r²SCAN+rVV10 relaxation of the starting surface in our DFT code, with other functionals' single points, 2 runs (99 atoms): 763 to 1,169 s each on 16 vCPUs (AMD EPYC, Intel Xeon).", "r²SCAN+rVV10 relaxations of a gas in our DFT code, with other functionals' single points, 5 runs (2 to 4 atoms): 143 to 1,851 s each on 8 vCPUs (AMD EPYC, Intel Xeon).", "relaxations with the treatment undone, on the learned potential PET-MAD-S (1.6): 122 s on 16 vCPUs (Intel Xeon 6975P-C).", "HSE06 single points in our DFT code, from r²SCAN+rVV10's states, 2 runs (99 to 100 atoms): 49 to 76 s each on one H100.", "basin hopping on the learned potentials PET-MAD-XS and PET-MAD-S (1.6), 2 runs (100 atoms): 914 to 982 s each on 16 vCPUs (AMD EPYC, Intel Xeon).", "r²SCAN+rVV10 relaxations of a coverage's candidates in our DFT code, with other functionals' single points (100 atoms): 4,045 s on 16 vCPUs (Intel Xeon 6975P-C).", "r²SCAN+rVV10 relaxations of the surfaces that products leave behind, in our DFT code, with other functionals' single points (96 atoms): 1,630 s on 16 vCPUs (AMD EPYC 9755)."]}